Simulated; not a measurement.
{"material": "amorphous SiO₂/largely crystalline HfO₂ with an oxide layer of 75% Al and 25% Zr", "family": "dipole layers between amorphous silica and largely crystalline hafnia", "design": {"dopant": "Al", "codopant": "Zr", "share": 25}, "added_cations_1e14_per_cm2": {"Al": 5.44, "Zr": 1.81}, "method": "Learned potentials made this structure. NEP89 quenched the two films, and PET-MAD relaxed them, and then, with every mass set to 25 u, melted the middle of the stack at 5000 K, held it at 3200 K for 4.5 ps, cooled it to 1400 K in 9 ps and then to 100 K, and relaxed it. r²SCAN at 500 eV (PAW, Γ point, dipole correction) then relaxed it for up to 12 steps, towards 0.12 eV/Å. Atoms tagged 0 stayed where the potentials put them, and those tagged 2 moved as one body. The undoped stacks' and crystalline oxides' values were calculated beforehand in the DFT code, with the same PAW files. A threshold shift is the vacuum step of a blank, which is the same stack with a layer of HfO₂, less this stack's.", "check_against_measurements": "This method missed its check: for six elements, differences between mean shifts were 0.32 V off, where 0.25 was allowed and predicting no change gives 0.44. That supports a large change's direction, and not its size. The other quantities are unchecked. Measured with Al alone, in other stacks: +40 mV for each 10¹⁴/cm² (Suarez-Segovia et al., IEEE Electron Device Letters), and +0.12 V for 0.56 nm of its oxide (Zheng et al., IEEE Transactions on Electron Devices, 2022). No measured shift was compared for Zr.", "limits": "There is no silicon channel, gate metal or fixed charge, and the layer was put at the interface by hand. The potentials have no explicit long-range electrostatics. PET-MAD's energies favour large dipoles more than r²SCAN's do, so it probably exaggerates differences between layers. The slab's free faces can set its gap. The melt's height is fixed by an assumed volume for each oxide, which the added thickness mostly repeats.", "note": "This is one small glass. Its step scatters from glass to glass by 0.6 to 1.2 V, depending on the layer, so only the mean of many is a prediction. A state's shares are as the DFT code divides it among the atoms, and another division would give other shares.", "zero_of_the_shifts": "The blank only adds HfO₂ to HfO₂, which should shift nothing, yet its vacuum step lies 0.26 ± 0.05 V from that of the stack with no layer, for an unknown cause. So the zero of these shifts is unsure by about that much, and those from the blank were mostly more negative than the measured ones.", "threshold_shift_of_all_cells_V": {"mean": 0.137, "standard_error": 0.077, "cells": 126, "mean_from_the_stack_with_no_layer": 0.397}, "r2SCAN": {"vacuum_step_hafnia_less_silica_eV": -1.035, "slab_gap_eV": 4.14, "highest_filled_state_shares": {"O": 0.95, "Si": 0.0, "Hf": 0.05, "Zr": 0.0, "Al": 0.0}, "lowest_empty_state_shares": {"O": 0.35, "Si": 0.01, "Hf": 0.37, "Zr": 0.26, "Al": 0.02}, "threshold_shift_V": -0.892, "largest_force_left_eV_per_angstrom": 0.08, "dopants": {"Al": {"effective_coordination_number": 4.44, "oxygen_bond_angstrom": 1.818, "share_of_its_oxygens_on_Si": 0.21, "share_of_its_oxygens_on_Hf": 0.83}, "Zr": {"effective_coordination_number": 4.6, "oxygen_bond_angstrom": 2.073, "share_of_its_oxygens_on_Si": 0.4, "share_of_its_oxygens_on_Hf": 0.6}}, "Si_O_Si_bridges": 43, "oxygens_on_one_Si": 10, "O_O_bonds": 0}, "structure_from_the_learned_potentials": {"cell_angstrom": [10.5, 10.5, 29.0], "elements": "O O O O Si O O Si Si Si O O Si O O O O Si Si O O O O O Si Si O Si O O O O O Si Si Si O Si Si Si Si O O O O O O Si O O O O O O O O O O Si Si Si O O Si O O Si O O O Si O O O O O Hf O O Hf O O O O Hf O O O O O O O Hf O Hf O Hf O O Hf O O Hf Hf Hf Hf O Hf Hf O O Hf O O Hf O O O O O O Hf Hf O Hf O O O O O Hf Hf Hf O O Hf O Hf O O Hf O O O Zr O Al O O Al Al O O O Al O O O O O O Al Al O Zr", "tags": "101101000001100010010001011001010111111110001101100101011110111010010001211112222122122111112211122211121112211212122121211121121212222212211222111111111111111111111", "positions_angstrom": [[2.535, 6.732, 10.506], [8.428, 9.501, 7.615], [1.324, 2.599, 9.755], [9.363, 8.854, 14.312], [6.46, 1.243, 6.139], [3.57, 5.749, 12.658], [7.334, 5.438, 5.856], [0.918, 10.482, 6.653], [5.293, 10.36, 8.384], [8.407, 6.592, 6.314], [3.147, 2.494, 6.222], [9.206, 4.113, 15.742], [6.903, 7.711, 11.27], [2.041, 4.934, 6.192], [6.105, 4.55, 8.106], [6.341, 0.931, 7.731], [5.316, 0.12, 9.976], [0.314, 2.493, 8.466], [7.405, 8.448, 8.311], [1.954, 9.853, 10.319], [0.814, 1.424, 7.376], [8.409, 8.034, 5.484], [5.873, 8.886, 7.922], [4.634, 5.131, 10.337], [0.693, 5.272, 7.06], [2.702, 4.408, 13.291], [5.361, 1.391, 12.298], [3.574, 0.929, 6.267], [9.287, 2.164, 8.859], [5.345, 2.744, 9.912], [3.861, 0.274, 7.743], [2.088, 1.319, 12.0], [2.281, 0.068, 5.755], [0.604, 9.474, 9.467], [0.23, 8.453, 13.538], [9.455, 6.022, 11.901], [2.034, 5.023, 14.638], [1.017, 6.568, 9.858], [9.107, 1.359, 10.287], [8.506, 4.981, 14.568], [2.033, 10.196, 11.907], [7.872, 6.982, 7.806], [10.147, 10.115, 5.704], [5.003, 0.852, 5.469], [7.959, 6.418, 11.382], [0.226, 7.976, 9.912], [0.218, 3.897, 7.725], [5.894, 1.445, 10.772], [4.03, 3.544, 13.73], [9.927, 5.966, 6.289], [1.153, 6.205, 8.287], [5.253, 7.373, 11.22], [7.592, 0.254, 5.478], [3.254, 9.615, 12.811], [3.555, 4.084, 8.233], [7.553, 1.35, 10.709], [3.868, 7.055, 15.141], [9.218, 4.935, 13.106], [1.119, 2.476, 11.373], [6.264, 4.364, 6.474], [3.991, 6.333, 11.154], [9.883, 10.444, 9.954], [10.49, 5.573, 10.698], [4.898, 4.13, 9.146], [10.025, 2.096, 11.468], [6.743, 2.852, 6.024], [3.355, 4.049, 6.607], [10.286, 7.198, 12.644], [0.94, 9.397, 7.857], [4.732, 4.597, 5.918], [8.635, 9.6, 6.006], [7.386, 8.451, 9.913], [4.502, 9.599, 21.716], [7.139, 8.776, 15.515], [0.556, 4.49, 19.407], [3.327, 0.777, 19.981], [7.287, 2.652, 15.959], [7.271, 0.852, 23.476], [1.973, 9.597, 21.51], [0.731, 2.599, 23.098], [7.27, 7.855, 23.487], [3.097, 4.316, 19.869], [7.27, 4.348, 23.482], [4.827, 4.353, 23.524], [4.491, 4.243, 18.184], [4.827, 7.847, 23.527], [4.506, 2.601, 21.711], [8.224, 7.922, 19.911], [0.68, 2.858, 17.476], [8.255, 4.304, 19.824], [1.566, 8.065, 14.458], [5.671, 2.558, 18.893], [5.976, 2.6, 23.104], [9.749, 9.598, 21.719], [2.283, 9.5, 19.183], [0.39, 6.099, 17.24], [9.697, 4.308, 17.774], [4.829, 0.851, 23.527], [7.222, 6.108, 21.526], [5.974, 9.599, 23.108], [9.232, 8.525, 17.195], [1.831, 8.262, 17.264], [5.694, 9.772, 16.725], [0.725, 6.1, 23.1], [1.682, 2.722, 19.378], [8.97, 10.211, 15.817], [8.116, 2.91, 17.784], [3.388, 7.849, 21.995], [5.97, 6.1, 23.108], [8.211, 0.98, 19.855], [7.538, 0.1, 17.28], [8.635, 7.851, 22.009], [3.491, 10.454, 17.549], [7.22, 9.601, 21.522], [7.308, 6.152, 19.432], [4.504, 6.101, 21.708], [10.083, 4.353, 23.529], [7.053, 4.175, 14.509], [2.024, 7.852, 23.474], [5.601, 10.3, 18.82], [9.751, 6.103, 21.714], [1.932, 6.166, 19.409], [7.449, 9.709, 19.246], [3.23, 2.49, 18.005], [3.39, 4.35, 21.992], [2.996, 5.644, 17.647], [8.284, 5.944, 17.69], [1.977, 2.602, 21.51], [6.567, 8.084, 17.833], [2.024, 4.346, 23.467], [2.11, 6.492, 16.048], [3.392, 0.85, 21.993], [8.638, 4.351, 22.007], [10.084, 0.851, 23.527], [9.753, 2.603, 21.715], [0.729, 9.597, 23.099], [3.222, 7.775, 19.855], [8.641, 0.85, 22.004], [2.024, 0.847, 23.464], [5.534, 5.534, 19.158], [1.796, 1.207, 16.758], [1.974, 6.106, 21.514], [10.082, 7.848, 23.531], [7.226, 2.605, 21.521], [5.108, 5.305, 14.548], [6.215, 6.643, 13.819], [7.884, 7.433, 16.723], [8.384, 1.413, 15.016], [4.494, 9.717, 15.018], [3.36, 8.579, 14.284], [0.178, 7.808, 17.775], [7.245, 8.662, 12.505], [1.147, 0.695, 18.826], [0.66, 9.683, 12.597], [4.439, 1.188, 18.698], [8.359, 6.552, 15.091], [0.669, 7.859, 19.45], [5.317, 4.445, 16.379], [2.681, 1.469, 15.009], [0.328, 0.127, 16.124], [5.647, 1.394, 15.727], [7.415, 2.611, 19.512], [7.51, 7.884, 14.03], [1.66, 3.777, 12.219], [4.378, 1.18, 14.094]]}, "structure_after_r2SCAN": {"cell_angstrom": [10.5, 10.5, 29.0], "elements": "O O O O Si O O Si Si Si O O Si O O O O Si Si O O O O O Si Si O Si O O O O O Si Si Si O Si Si Si Si O O O O O O Si O O O O O O O O O O Si Si Si O O Si O O Si O O O Si O O O O O Hf O O Hf O O O O Hf O O O O O O O Hf O Hf O Hf O O Hf O O Hf Hf Hf Hf O Hf Hf O O Hf O O Hf O O O O O O Hf Hf O Hf O O O O O Hf Hf Hf O O Hf O Hf O O Hf O O O Zr O Al O O Al Al O O O Al O O O O O O Al Al O Zr", "tags": "101101000001100010010001011001010111111110001101100101011110111010010001211112222122122111112211122211121112211212122121211121121212222212211222111111111111111111111", "positions_angstrom": [[2.49, 6.79, 10.46], [8.428, 9.501, 7.615], [1.326, 2.622, 9.735], [9.209, 9.061, 14.139], [6.46, 1.243, 6.139], [3.518, 5.823, 12.584], [7.334, 5.438, 5.856], [0.918, 10.482, 6.653], [5.293, 10.36, 8.384], [8.407, 6.592, 6.314], [3.147, 2.494, 6.222], [9.026, 4.319, 15.639], [6.819, 7.807, 11.211], [2.041, 4.934, 6.192], [6.105, 4.55, 8.106], [6.341, 0.931, 7.731], [5.311, 0.129, 9.973], [0.314, 2.493, 8.466], [7.405, 8.448, 8.311], [1.918, 9.929, 10.241], [0.814, 1.424, 7.376], [8.409, 8.034, 5.484], [5.873, 8.886, 7.922], [4.599, 5.154, 10.316], [0.693, 5.272, 7.06], [2.617, 4.5, 13.218], [5.314, 1.456, 12.27], [3.574, 0.929, 6.267], [9.287, 2.164, 8.859], [5.337, 2.756, 9.903], [3.861, 0.274, 7.743], [2.109, 1.394, 11.951], [2.281, 0.068, 5.755], [0.559, 9.505, 9.441], [0.091, 8.627, 13.414], [9.381, 6.134, 11.833], [1.913, 5.15, 14.519], [0.974, 6.607, 9.833], [9.082, 1.369, 10.281], [8.371, 5.163, 14.441], [1.988, 10.275, 11.818], [7.872, 6.982, 7.806], [10.147, 10.115, 5.704], [5.003, 0.852, 5.469], [7.863, 6.513, 11.372], [0.185, 8.01, 9.885], [0.218, 3.897, 7.725], [5.88, 1.461, 10.758], [3.942, 3.647, 13.67], [9.927, 5.966, 6.289], [1.153, 6.205, 8.287], [5.187, 7.452, 11.086], [7.592, 0.254, 5.478], [3.188, 9.634, 12.676], [3.555, 4.084, 8.233], [7.534, 1.372, 10.71], [3.717, 7.201, 15.037], [9.169, 5.052, 13.034], [1.095, 2.523, 11.342], [6.264, 4.364, 6.474], [3.95, 6.392, 11.074], [9.833, 10.45, 9.933], [10.423, 5.635, 10.661], [4.898, 4.13, 9.146], [10.017, 2.106, 11.449], [6.743, 2.852, 6.024], [3.355, 4.049, 6.607], [10.185, 7.343, 12.545], [0.94, 9.397, 7.857], [4.732, 4.597, 5.918], [8.635, 9.6, 6.006], [7.41, 8.517, 9.891], [4.277, 9.885, 21.512], [6.967, 8.98, 15.361], [0.367, 4.734, 19.249], [3.106, 1.093, 19.774], [7.043, 2.896, 15.837], [7.046, 1.138, 23.272], [1.748, 9.883, 21.306], [0.506, 2.885, 22.894], [7.046, 8.141, 23.283], [2.906, 4.567, 19.671], [7.046, 4.634, 23.278], [4.603, 4.639, 23.32], [4.304, 4.464, 18.015], [4.602, 8.133, 23.323], [4.281, 2.887, 21.507], [8.047, 8.206, 19.714], [0.478, 3.104, 17.312], [8.038, 4.585, 19.621], [1.418, 8.222, 14.336], [5.461, 2.789, 18.72], [5.751, 2.886, 22.9], [9.524, 9.884, 21.515], [2.08, 9.752, 18.978], [0.215, 6.328, 17.098], [9.48, 4.543, 17.661], [4.604, 1.138, 23.323], [6.997, 6.394, 21.322], [5.75, 9.885, 22.904], [9.068, 8.752, 16.975], [1.667, 8.476, 17.074], [5.515, 9.985, 16.581], [0.501, 6.386, 22.896], [1.501, 2.962, 19.188], [8.767, 10.454, 15.612], [7.904, 3.135, 17.633], [3.163, 8.135, 21.791], [5.745, 6.386, 22.904], [7.993, 1.263, 19.669], [7.379, 0.304, 17.123], [8.41, 8.137, 21.805], [3.266, 10.693, 17.374], [6.996, 9.887, 21.318], [7.078, 6.46, 19.222], [4.28, 6.387, 21.504], [9.858, 4.639, 23.325], [6.908, 4.394, 14.326], [1.799, 8.139, 23.27], [5.392, 10.534, 18.625], [9.526, 6.389, 21.51], [1.729, 6.425, 19.208], [7.265, 9.986, 19.074], [3.033, 2.737, 17.779], [3.166, 4.636, 21.788], [2.828, 5.855, 17.464], [8.095, 6.182, 17.512], [1.753, 2.888, 21.306], [6.397, 8.276, 17.685], [1.799, 4.632, 23.263], [1.911, 6.664, 15.886], [3.168, 1.136, 21.789], [8.414, 4.638, 21.803], [9.859, 1.137, 23.323], [9.528, 2.889, 21.511], [0.504, 9.883, 22.896], [3.025, 8.035, 19.65], [8.416, 1.137, 21.8], [1.799, 1.133, 23.26], [5.325, 5.781, 18.966], [1.569, 1.461, 16.57], [1.75, 6.392, 21.31], [9.857, 8.134, 23.327], [7.001, 2.891, 21.317], [4.99, 5.493, 14.422], [6.049, 6.867, 13.701], [7.718, 7.666, 16.556], [8.111, 1.647, 14.855], [4.306, 9.889, 14.914], [3.224, 8.713, 14.193], [0.007, 8.058, 17.576], [7.112, 8.838, 12.386], [0.931, 0.925, 18.615], [0.578, 9.842, 12.484], [4.228, 1.429, 18.48], [8.221, 6.748, 14.922], [0.48, 8.127, 19.249], [5.234, 4.561, 16.231], [2.478, 1.65, 14.826], [0.115, 0.376, 15.91], [5.436, 1.565, 15.656], [7.192, 2.887, 19.345], [7.374, 8.075, 13.901], [1.602, 3.854, 12.142], [4.211, 1.348, 13.993]]}, "run_times": ["melt and quench of 2 cells with the learned potential PET-MAD, 64 runs (165 atoms): 2,112 to 6,407 s each on 4 vCPUs (AMD EPYC, Intel Xeon).", "r²SCAN relaxation, 128 runs (165 atoms): 99 to 1,020 s each on 16 vCPUs (AMD EPYC, Intel Xeon).", "HSE06 single point, 3 runs (165 atoms): 383 to 416 s each on 16 vCPUs (AMD EPYC)."]}